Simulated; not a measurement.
{"formula": "Co2AuAl3", "space_group": "P4/mmm", "property": "magnetic ground state among collinear orders", "method": {"name": "r²SCAN", "program": "dft", "known_error": "On metals of V to Ni other than oxides and halides in our tests, it told rightly whether a magnet has a net moment or is an antiferromagnet in 82 of 96, made strong magnets' net moments 14% too large on average, and gave moments to 13 of 22 that have no magnetic order. Its competing phases and elements may have used any of our builds. Put on one zero, their energies agreed within 0.13 meV per atom in nine of ten, but about one magnetic run in fifty ended in another state."}, "notes": ["The moments are spins alone, and a site's is that within a sphere whose radius is about 0.4 of its atom's shortest bond.", "A label such as Al1 counts that element's sites, in the structure's order.", "The values with spin–orbit coupling rest on a further run, with no atom moved and the spins started along c. All the others leave it out.", "The polarisation is averaged over about 0.1 eV.", "Moments that are too large can reverse the polarisation's sign, as they do in iron.", "r²SCAN puts the magnetic metals Cr, Fe and Co too low in energy beside many of their compounds, so one that has been made can seem unstable, most of all where that element is among its competing phases.", "In our tests r²SCAN made most magnetic metals' net moments too large, a few by over half. A weak moment can be several times too large, and even a large one may not be real."], "caution": "Some of these results are doubtful; see the notes after them.", "values": {"magnetic_order": "ferromagnetic", "kind_of_order_is_decided_in_this_method": false, "net_moment_μB_per_formula_unit": 1.54, "magnetisation_T": 0.23, "site_moments_μB": {"Co": 0.93, "Al1": -0.04}, "spin_polarisation_at_fermi_level_percent": 18, "with_spin_orbit": {"sizes_of_spin_moments_μB": {"Co": 0.91}, "net_spin_moment_μB_per_formula_unit": 1.49}, "without_it_on_the_same_k_points": {"sizes_of_spin_moments_μB": {"Co": 0.91}, "net_spin_moment_μB_per_formula_unit": 1.48}, "list_of_orders": [{"order": "parallel spins", "energy_meV_per_magnetic_atom": 0}, {"order": "spins opposed in none of the Co–Co pairs at 2.86 Å, none at 2.96 Å and all at 6.07 Å", "energy_meV_per_magnetic_atom": 13.1}, {"order": "spins opposed in all of the Co–Co pairs at 2.86 Å, none at 2.96 Å and none at 6.07 Å", "energy_meV_per_magnetic_atom": 27}, {"order": "spins opposed in none of the Co–Co pairs at 2.86 Å, 1/4 at 2.96 Å and none at 6.07 Å", "energy_meV_per_magnetic_atom": 37}]}, "structure": {"cell": {"a": 2.955, "c": 8.929}, "sites": [["Co", "2g", 0, 0, 0.3399], ["Au", "1a", 0, 0, 0], ["Al", "1d", 0.5, 0.5, 0.5], ["Al", "2h", 0.5, 0.5, 0.1982]], "relaxed_in": "r²SCAN", "starting_structure": "a calculated one from the Alexandria database"}, "ground_state": {"method": "r²SCAN", "program": "dft", "energy_above_hull_meV_per_atom": 51}, "notes_on_the_results": {"notes": ["By their coarse meshes of k-points, the list's energies can be several meV off.", "The magnetic order is undecided, since the lowest states are too close to rank with confidence. One of them has opposed spins and no net moment, and the values are for another.", "This is the lowest state found from 19 collinear starts. The list's distances and energies, per Co, are from rougher runs with fewer k-points, on the structure relaxed from parallel spins. With the two compared states relaxed and with the full k-points, the best other state lies 1.0 meV per Co higher. The list leaves out further states, from +48 up.", "The best other state, which lay at +13.1 meV per Co in the rougher runs, has relaxed into a structure that differs from the ground state's by a strain of up to 3.2% and shifts of up to 0.05 Å. A start with parallel spins that is relaxed from there reaches no clearly lower form."]}}